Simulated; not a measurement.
{"formula": "Rb4Mg3H10", "space_group": "Cmce", "property": "point defect", "of": {"defect": "H vacancy", "site": ["H", "8f", 0, 0.2426, 0.3554]}, "method": {"name": "r²SCAN supercell at one k-point, searched from several starting structures in PBEsol, corrected for its size, and set against HSE06's band edges", "program": "VASP 6.6.1, with our DFT code for the band edges and the permittivity, and pydefect 0.10.1 for the correction", "known_error": "Seven anion vacancies' levels were 0.6 eV from measured ones on average; formation energies were 0.5 eV off for Schottky and Frenkel pairs, nearly all in halides, and a like calculation of neutral oxygen vacancies was 0.8 eV off."}, "notes": ["The remaining notes are on the crystal's structure and ground state.", "The gap in r²SCAN is typically 20 to 30% too narrow, by our tests."], "caution": "Some of these results are doubtful; see the notes after them.", "structure": {"cell": {"a": 6.004, "b": 14.091, "c": 13.393}, "sites": [["Rb", "8f", 0, 0.04, 0.3611], ["Rb", "8f", 0, 0.243, 0.1042], ["Mg", "4a", 0, 0, 0], ["Mg", "8f", 0, 0.1239, 0.844], ["H", "8e", 0.25, 0.3856, 0.25], ["H", "8f", 0, 0.0252, 0.1447], ["H", "8f", 0, 0.2426, 0.3554], ["H", "16g", 0.2135, 0.0988, 0.9616]], "relaxed_in": "r²SCAN", "starting_structure": "a calculated one from the Materials Project"}, "values": {"host_band_gap_eV": 4.46, "stable_charges": [1, 0, -1], "transition_levels": [{"charges": "+1/0", "above_valence_band_eV": 2.71, "below_conduction_band_eV": 1.75}, {"charges": "0/-1", "above_valence_band_eV": 3.91, "below_conduction_band_eV": 0.55}], "formation_energy_with_fermi_level_at_valence_band_top_eV": {"+1": -2.02, "0": 0.69, "-1": 4.6}, "formation_energy_with_fermi_level_in_mid_gap_eV": 0.21, "growth_for_these_energies": {"chemical_potentials_from_elements_at_0_K_eV": {"H": -0.55}, "in_equilibrium_with": ["elemental Mg", "solid Rb₂MgH₄ (structure by analogy)"]}, "unpaired_electrons": {"+1": 0, "0": 1, "-1": 0}, "capture_of_a_carrier": {"charge_before": 0, "captures": "hole", "zero_phonon_line_eV": 2.71, "relaxation_energy_eV": 0.92, "mean_phonon_energy_meV": 91, "huang_rhys_factor": null, "classical_barrier_to_nonradiative_capture_eV": 0.87, "emission_peak_if_radiative_eV": 1.79, "emission_width_at_300_K_eV": 0.7}}, "ground_state": {"method": "r²SCAN", "program": "our DFT code", "energy_above_hull_meV_per_atom": 0, "magnetic_order": "none"}, "notes_on_the_results": {"notes": ["Charges from +1 to −1 were calculated, in a supercell of 102 atoms whose images lie 11.4 Å apart. There, at one mean-value k-point, away from Γ, VASP relaxed seven defect structures with PBEsol, and then, with r²SCAN, the best at each charge that the defect held. A relaxation stops, often at its first step in the second functional, once it is predicted to gain under 4 meV more in the first or 8 meV in the second, and that gain is counted. One that runs out of steps may have up to 50 meV left. The size correction (after Kumagai and Oba) uses a static permittivity of 6.8 to 10.8 by axis. Of three sites it is on the one that is lowest at a charge of +1, by 0.13 and 0.20 eV in PBEsol. Its other charges were started only there, and on another site its levels may differ. Of the four sites that H has, only three were calculated.", "Aligned by the mean electrostatic potential, HSE06's valence-band top lies 0.39 eV below r²SCAN's, and its conduction-band bottom 0.12 eV above r²SCAN's, whose gap is 3.95 eV with the supercell's settings. Unless it is said below, a deep level stays put while those edges move, so its depth changes by that edge's shift.", "At a charge of +1, its nearest Mg (at first 1.89 Å away) moves about 0.35 Å outwards. At a charge of 0, with one unpaired electron and 70% of the atoms' spin on four Rb and one Mg, its nearest Mg (at first 1.89 Å away) moves by under 0.05 Å on average. At a charge of −1, its nearest Mg (at first 1.89 Å away) moves about 0.35 Å inwards.", "By these energies the crystal can't form from H₂ at 1000 K and 1 bar (−0.71 eV for H), so the growth that needs the least of that gas is taken, whether or not it is the best.", "At a charge of 0 the defect can capture a hole from the valence-band top, which frees 2.71 eV. The atoms then move, by 3.3 amu^½ Å in mass-weighted distance, and give 0.92 eV to phonons, so the emission peaks at 1.79 eV. Of that relaxation, 0.33 eV is the correction for the cell's size, mostly for the ions' polarisation beyond it. The motion and its forces are only those within the cell. By the forces that set off that motion, the phonons' mean energy is 91 meV, and so the Huang–Rhys factor is 10. That makes the band 0.68 eV wide at half its height in the cold, and 0.70 eV at 300 K. The two states' parabolas cross 0.87 eV up, which is the classical barrier to capture without light. Any error in HSE06's gap passes into these energies. Stiff modes rule the phonons' mean energy, and far softer ones the atoms' motion, so that Huang–Rhys factor can't be trusted. The hole is taken from its band's edge, though by this method it first traps itself in this crystal, by 0.47 eV, which would lower the zero-phonon line by as much. In our tests in GaN, this method's emission peaks were 0.15 to 0.9 eV too low.", "With the Fermi level less than 2.02 eV above the valence-band top its energy is below zero, so it would form until it had pushed the Fermi level back.", "HSE06 often makes so wide a gap too narrow, by a few tenths of an eV or, in the widest, by over 2 eV, so levels may lie further from one edge or both than is given, and one just inside the true gap may be missed. The edges' error also passes into the formation energies of charged states, and of those with a shallow or localised carrier."]}, "run_times": {"this_property": ["Our DFT code, r²SCAN single point (34 atoms, 16 k-points): 17 s on 4 vCPUs (Intel Xeon).", "Our DFT code, HSE06 single point with band energies (34 atoms, 12 k-points, bands at 4 k-points): 3.0 min on 16 vCPUs (Intel Xeon).", "Our DFT code, r²SCAN single point with band energies (34 atoms, 40 k-points, bands at 4 k-points): 16 s on 16 vCPUs (Intel Xeon).", "Our DFT code, r²SCAN DFPT Γ-point phonons, permittivity and Born charges with their ground state (34 atoms, 16 k-points, further k-points of its own for the field's response): 1.7 min on 16 vCPUs (Intel Xeon).", "pydefect, finite-size charge corrections, 8 runs: 2 to 3 s each on 4 vCPUs, summing to 18 s.", "Its runs, timed or not, include those on the perfect crystal, and any on an element, but not those behind its hull of competing phases."]}}